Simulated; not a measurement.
{"formula": "CaSbF6", "space_group": "R-3", "property": "relaxed structure and formation energy", "method": {"name": "r²SCAN", "program": "dft", "known_error": "On oxides and halides in our tests, it missed measured formation enthalpies by 0.07 eV per atom and volumes by 1% on average. Its competing phases and elements may have used any of our builds. Put on one zero, their energies agreed within 0.13 meV per atom in nine of ten, but about one magnetic run in fifty ended in another state."}, "notes": ["The values with spin–orbit coupling rest on a further run, with no atom moved and the spins started along c. All the others leave it out.", "The hull is built from a list of measured and predicted phases of these elements, in the same method. Most of those were relaxed by a learned potential and then loosely by DFT, which in a few left the potential's cell as it was.", "The formation energy is relative to fcc Ca, rhombohedral Sb and F₂ molecules.", "Our list of phases has no other structure of this formula, so none was compared.", "Its gap is called direct or indirect in the zone of the magnetic cell, which is twice as large as the crystal's primitive cell and folds its bands.", "r²SCAN can choose the wrong magnetic order, or give one to a crystal that really has none."], "caution": "Some of these results are doubtful; see the notes after them.", "structure": {"cell": {"a": 5.684, "c": 15.035}, "sites": [["Ca", "3a", 0, 0, 0], ["Sb", "3b", 0, 0, 0.5], ["F", "18f", 0.0186, 0.4059, 0.2453]], "relaxed_in": "r²SCAN", "before_relaxation": {"source": "a calculated one from the Materials Project", "space_group": "R-3", "cell": {"a": 5.824, "c": 14.967}, "sites": [["Ca", "3a", 0, 0, 0], ["Sb", "3b", 0, 0, 0.5], ["F", "18f", 0.0202, 0.4121, 0.2458]]}}, "values": {"formation_energy_eV_per_atom": -3.011, "energy_above_hull_meV_per_atom": 155, "cohesive_energy_eV_per_atom": 4.25, "band_gap_eV": 0.62, "gap_is_direct": false, "least_direct_gap_eV": 0.78, "density_g_per_cm3": 3.27, "volume_Å3_per_atom": 17.53, "magnetic_order": "antiferromagnetic", "kind_of_order_is_decided_in_this_method": true, "net_moment_μB_per_formula_unit": 0.0, "formation_energy_with_spin_orbit_eV_per_atom": -3.004, "band_gap_with_spin_orbit_eV": 0.62, "dimensions_of_bonding": 3, "is_polar": false, "nearest_neighbours_Å": {"Sb–F": 2.04, "Ca–F": 2.26}, "neighbours": {"Ca": "6 F at 2.26 Å [CaF₆ octahedron]", "Sb": "6 F at 2.04 Å [SbF₆ octahedron]", "F": "1 Sb at 2.04 Å and 1 Ca at 2.26 Å"}, "lowest_mixture_of_other_formulas": [{"formula": "CaSb3F15", "space_group": "P2_12_12_1", "share_of_atoms": 0.594, "formation_energy_eV_per_atom": -2.799, "structure_is_by_analogy": true}, {"formula": "CaF2", "space_group": "Fm-3m", "share_of_atoms": 0.281, "formation_energy_eV_per_atom": -4.245, "structure_is_from": "the Materials Project"}, {"formula": "SbF3", "space_group": "Ama2", "share_of_atoms": 0.125, "formation_energy_eV_per_atom": -2.482, "structure_is_from": "the Materials Project"}], "energy_above_that_mixture_meV_per_atom": 155}, "notes_on_the_results": {"notes": ["DFT reaches this structure both by itself and after a learned potential has taken the relaxation's first steps. No distortion of lower symmetry was looked for, except any that an order of spins or orbitals brings, so the crystal may be unstable against one.", "Through its 6 F, Ca shares corners with 6 Sb. Through its 6 F, Sb shares corners with 6 Ca.", "Where a spin is spread over several atoms, as here, the gap in r²SCAN was typically about half of HSE06's in our tests.", "By the formula's charges, its Sb has a partly filled s shell, so in the real crystal those ions may split into two valences, and have no moments. In our tests the lowest forms of BaBiO₃, SrBiO₃ and BiO₂ had two Bi sites and no moments."]}, "run_times": {"relaxation_and_ground_state": ["The learned potential PET-MAD, first guess at the structure, which DFT may not use (8 atoms): 15 s on 4 vCPUs (AMD EPYC).", "r²SCAN single point, 7 runs: from 6 s (8 atoms, 81 k-points, spin-polarised) to 15 s (8 atoms, 320 k-points, spin-polarised) on 4 vCPUs (AMD EPYC), summing to 62 s.", "r²SCAN single point, 4 runs (spin-polarised): from 7 s (16 atoms, 64 k-points, light settings) to 21 s (16 atoms, 200 k-points) on 16 vCPUs (AMD EPYC), summing to 44 s.", "r²SCAN relaxation, 3 runs (8 atoms, spin-polarised): from 6 s (5×5×5 k-mesh, 2 steps) to 16 s (7×7×7 k-mesh, 9 steps) on 16 vCPUs (AMD EPYC), summing to 34 s.", "r²SCAN relaxation (8 atoms, 4×4×4 k-mesh, spin-polarised, 4 steps): 9 s on 4 vCPUs (AMD EPYC).", "r²SCAN single point with band energies, 3 runs (16 atoms, spin-polarised): from 13 s (60 k-points, bands at 16 k-points) to 69 s (200 k-points, bands at 250 k-points) on 16 vCPUs (AMD EPYC), summing to 2.0 min.", "r²SCAN+SOC single point with band energies (16 atoms, 60 k-points, bands at 16 k-points): 37 s on 16 vCPUs (AMD EPYC).", "Together these used 68 vCPU-minutes."]}}